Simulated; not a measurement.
{"formula": "Na3Tl3VCl8", "space_group": "R-3m", "property": "magnetic ground state among collinear orders", "method": {"name": "r²SCAN+U+rVV10 (U = 1 eV on V)", "program": "dft", "known_error": "On oxides and halides with a U in our tests, it told rightly whether a magnet has a net moment or is an antiferromagnet in 158 of 184, missed measured ordered moments by 0.3 μB on average, and gave an order to 10 of 11 that really have none. Its competing phases and elements may have used any of our builds. Put on one zero, their energies agreed within 0.13 meV per atom in nine of ten, but about one magnetic run in fifty ended in another state."}, "notes": ["The moments are spins alone, and a site's is that within a sphere whose radius is about 0.4 of its atom's shortest bond.", "The values with spin–orbit coupling rest on a further run, with no atom moved and the spins started along c. All the others leave it out.", "In our tests on five chlorides and bromides, the gap in r²SCAN with a U was up to 1.5 eV too narrow.", "With spin–orbit coupling a gap in r²SCAN+U+rVV10 is usually too narrow, so it needn't be nearer the real one than the gap without."], "caution": "Some of these results are doubtful; see the notes after them.", "values": {"magnetic_order": "ferromagnetic", "kind_of_order_is_decided_in_this_method": false, "net_moment_μB_per_formula_unit": 3.0, "magnetisation_T": 0.086, "site_moments_μB": {"V": 2.53}, "with_spin_orbit": {"sizes_of_spin_moments_μB": {"V": 2.53}, "net_spin_moment_μB_per_formula_unit": 3.0}, "without_it_on_the_same_k_points": {"sizes_of_spin_moments_μB": {"V": 2.53}, "net_spin_moment_μB_per_formula_unit": 3.0}, "list_of_orders": [{"order": "spins opposed in 2/3 of the V–V pairs at 7.97 Å and 2/3 at 8.70 Å", "energy_meV_per_magnetic_atom": -0.2}, {"order": "spins opposed in 2/3 of the V–V pairs at 7.97 Å and 1/3 at 8.70 Å", "energy_meV_per_magnetic_atom": -0.1}, {"order": "spins opposed in none of the V–V pairs at 7.97 Å and all at 8.70 Å", "energy_meV_per_magnetic_atom": -0.1}, {"order": "parallel spins", "energy_meV_per_magnetic_atom": 0}]}, "structure": {"cell": {"a": 7.97, "c": 22.142}, "sites": [["Na", "9d", 0.5, 0, 0.5], ["Tl", "9e", 0.5, 0, 0], ["V", "3b", 0, 0, 0.5], ["Cl", "6c", 0, 0, 0.2359], ["Cl", "18h", 0.1521, 0.8479, 0.5643]], "relaxed_in": "r²SCAN+U+rVV10 (U = 1 eV on V)", "starting_structure": "a calculated one from the Alexandria database"}, "ground_state": {"method": "r²SCAN+U+rVV10", "program": "dft", "energy_above_hull_meV_per_atom": 41}, "notes_on_the_results": {"notes": ["By their coarse meshes of k-points, the list's energies can be several meV off.", "The magnetic order is undecided, since the lowest states are too close to rank with confidence. One of them has opposed spins and no net moment, and the values are for another. The spins lie 8.0 Å or more apart and hardly couple, so they would be paramagnetic at all but the lowest temperatures.", "No state is clearly lower than this one, of those found from five collinear starts. The list's distances and energies, per V, are from rougher runs with fewer k-points, on the structure relaxed from parallel spins. With the full k-points, and relaxed only where that promised a gain, the best other state lies 0.2 meV per V lower. That is so slight that parallel spins are shown by convention. In the rougher runs, an opposed order at −0.1 meV per V has a gap in r²SCAN+U+rVV10 that is 0.06 eV wider than parallel spins'. The list leaves out the state without moments, which lies at +3144."]}}